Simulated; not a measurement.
{"formula": "ZrSiS", "space_group": "P4/nmm", "property": "sound speeds, the Debye temperature, and rough estimates of the thermal conductivity", "method": {"name": "Christoffel's equation for sound, starting from the crystal as relaxed in SCAN", "program": "VASP 6.6.1", "run_in": "SCAN", "by_quantity": ["Debye temperature, longitudinal speed of sound, transverse speed of sound: SCAN, from the elastic constants"], "in_general": "The elastic constants, from strained cells in the ground state's own method, give the speeds and the Debye temperature. Cahill's model gives the conductivity of a glass, and Slack's formula a rough one for the crystal, with no scattering calculated and the anharmonicity guessed from Poisson's ratio. In our test on 51 measured crystals, with r²SCAN's elastic constants, Slack's was typically off by a factor of 2.6, either way. The ground state's own program gives the stresses. Our own scripts fit the elastic constants to them, and apply the published formulas."}, "structure": {"origin_choice": 2, "cell": {"a": 3.548, "c": 8.131}, "sites": [["Zr", "2c", 0.25, 0.25, 0.2681], ["Si", "2a", 0.75, 0.25, 0], ["S", "2c", 0.25, 0.25, 0.623]], "relaxed_in": "SCAN", "starting_structure": "a measured one from the Crystallography Open Database"}, "values": {"longitudinal_sound_speed_of_a_polycrystal_in_km/s": 7.34, "shear_sound_speed_of_a_polycrystal_in_km/s": 4.42, "Debye_mean_of_the_sound_speeds_in_km/s": 4.87, "highest_sound_speed_in_any_direction_in_km/s": 7.88, "lowest_sound_speed_in_any_direction_in_km/s": 4.01, "acoustic_impedance_of_a_polycrystal_in_MRayl": 36.1, "Debye_temperature_from_the_elastic_constants_in_K": 563, "least_lattice_thermal_conductivity_at_300_K_by_Cahill's_model_in_W/(m_K)": 1.12, "lattice_thermal_conductivity_at_300_K_by_Slack's_formula_in_W/(m_K)": null}, "notes_on_the_results": {"notes": ["Sound, from the elastic constants by VASP's SCAN: in a polycrystal 7.34 km/s lengthwise and 4.42 in shear, from a bulk modulus of 137 GPa, a shear modulus of 96.0 GPa and a density of 4.91 g/cm³. Its acoustic impedance is 36.1 MRayl.", "The three waves' speeds in km/s are 7.52, 5.14 and 4.32 along a; 6.54, 4.32 and 4.32 along c. Over all directions they range from 4.01 to 7.88.", "Debye temperature: 563 K, from a mean speed of 4.87 km/s, which is over the single crystal's directions and weights the slowest waves most.", "Cahill's model gives 1.12 W/(m K) at 300 K for the conductivity that its lattice would have as a glass, which is roughly the least that it could have.", "In SCAN it is a metal, whose electrons carry and scatter heat, so Slack's estimate is left out."]}, "run_times": {"this_calculation": ["The learned potential PET-OMat, finite-difference Hessian to precondition DFT's relaxation, 4 runs (6 atoms): 9 to 10 s each on 4 vCPUs (AMD EPYC), summing to 37 s.", "VASP, SCAN relaxation in a fixed cell for the elastic constants, 2 runs (6 atoms, 3,249 k-points, 4 steps): 19 to 20 min each on 32 vCPUs.", "VASP, SCAN relaxation in a fixed cell for the elastic constants, 2 runs (6 atoms, 3,249 k-points): 13 min (4 steps) and 13 min (5 steps) on 16 vCPUs (AMD EPYC).", "Together these used 28 vCPU-hours."]}}